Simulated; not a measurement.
{"formula": "Ba6ZrO8", "space_group": "Fm-3m", "property": "shifts of the vibrations at Γ with pressure", "method": {"name": "harmonic modes at Γ, from force constants by perturbation theory in r²SCAN, in cells with 2% less and more volume, with the shape and atoms relaxed", "program": "The DFT code, with our own scripts for the modes and their slopes", "known_error": "In our tests on 14 insulators without moments, half of 62 measured slopes, all under 10 cm⁻¹ per GPa, were met within 0.4, and nine in ten within 1.1."}, "notes": ["A Grüneisen parameter is −d ln ν/d ln V, and a slope is that times the frequency over the bulk modulus, both at zero pressure and 0 K.", "Under 50 cm⁻¹ neither a Grüneisen parameter nor a slope counts as a value, since a small error in the forces can change them much.", "In our tests, two codes' Grüneisen parameters differed by up to 0.15 for lines above 170 cm⁻¹, and mostly by up to 0.4 for those from 90 to 150, and none under 90 was compared. For a line near 90 cm⁻¹ that pressure softens fast, they were −5.9 and −4.4.", "Polar modes are taken at their transverse frequencies.", "The remaining notes are on the crystal's structure and ground state.", "The gap in r²SCAN is typically 20 to 30% too narrow, by our tests."], "values": {"highest_mode_slope_cm-1_per_GPa": 4.5, "highest_mode_gruneisen_parameter": 0.66, "least_gruneisen_parameter_of_modes_from_50_cm-1": -0.9, "modes": [{"frequency_cm-1": 26, "symmetry": "T2u", "allowed_in": "neither Raman nor infrared", "gruneisen_parameter": null, "slope_cm-1_per_GPa": null, "kinetic_energy_and_motion": "Ba 99%"}, {"frequency_cm-1": 79, "symmetry": "T2u", "allowed_in": "neither Raman nor infrared", "gruneisen_parameter": 2.6, "slope_cm-1_per_GPa": 2.5, "kinetic_energy_and_motion": "Ba 100%"}, {"frequency_cm-1": 83, "symmetry": "Eu", "allowed_in": "neither Raman nor infrared", "gruneisen_parameter": 2.0, "slope_cm-1_per_GPa": 2.1, "kinetic_energy_and_motion": "Ba 100%"}, {"frequency_cm-1": 99, "symmetry": "T1u", "allowed_in": "infrared", "gruneisen_parameter": 0.6, "slope_cm-1_per_GPa": 0.8, "kinetic_energy_and_motion": "Ba 65%, Zr 28%"}, {"frequency_cm-1": 111, "symmetry": "T1u", "allowed_in": "infrared", "gruneisen_parameter": -0.9, "slope_cm-1_per_GPa": -1.3, "kinetic_energy_and_motion": "Ba 81%, O 18%"}, {"frequency_cm-1": 143, "symmetry": "T1u", "allowed_in": "infrared", "gruneisen_parameter": 3.9, "slope_cm-1_per_GPa": 6.9, "kinetic_energy_and_motion": "Ba 49%, O 42%"}, {"frequency_cm-1": 178, "symmetry": "A2u", "allowed_in": "neither Raman nor infrared", "gruneisen_parameter": 0.91, "slope_cm-1_per_GPa": 2.0, "kinetic_energy_and_motion": "Ba 100%"}, {"frequency_cm-1": 182, "symmetry": "T1u", "allowed_in": "infrared", "gruneisen_parameter": 2.47, "slope_cm-1_per_GPa": 5.6, "kinetic_energy_and_motion": "O 83%, Ba 16%"}, {"frequency_cm-1": 211, "symmetry": "T2u", "allowed_in": "neither Raman nor infrared", "gruneisen_parameter": 2.09, "slope_cm-1_per_GPa": 5.5, "kinetic_energy_and_motion": "O 99%; bends ZrO₆ groups"}, {"frequency_cm-1": 231, "symmetry": "T1g", "allowed_in": "neither Raman nor infrared", "gruneisen_parameter": 2.54, "slope_cm-1_per_GPa": 7.3, "kinetic_energy_and_motion": "O 100%; turns ZrO₆ groups"}, {"frequency_cm-1": 284, "symmetry": "T1u", "allowed_in": "infrared", "gruneisen_parameter": 1.42, "slope_cm-1_per_GPa": 5.0, "kinetic_energy_and_motion": "O 46%, Zr 46%; stretches Zr–O antisymmetrically"}, {"frequency_cm-1": 288, "symmetry": "T2g", "allowed_in": "Raman", "gruneisen_parameter": 1.63, "slope_cm-1_per_GPa": 5.9, "kinetic_energy_and_motion": "O 100%"}, {"frequency_cm-1": 337, "symmetry": "T1u", "allowed_in": "infrared", "gruneisen_parameter": 0.63, "slope_cm-1_per_GPa": 2.7, "kinetic_energy_and_motion": "O 92%; bends ZrO₆ groups"}, {"frequency_cm-1": 361, "symmetry": "Eg", "allowed_in": "Raman", "gruneisen_parameter": 1.13, "slope_cm-1_per_GPa": 5.1, "kinetic_energy_and_motion": "O 100%; stretches Zr–O antisymmetrically"}, {"frequency_cm-1": 425, "symmetry": "T2g", "allowed_in": "Raman", "gruneisen_parameter": 1.05, "slope_cm-1_per_GPa": 5.6, "kinetic_energy_and_motion": "O 100%; bends ZrO₆ groups"}, {"frequency_cm-1": 544, "symmetry": "A1g", "allowed_in": "Raman", "gruneisen_parameter": 0.66, "slope_cm-1_per_GPa": 4.5, "kinetic_energy_and_motion": "O 100%; stretches Zr–O symmetrically"}], "bulk_modulus_GPa": 80}, "structure": {"cell": {"a": 10.775}, "sites": [["Ba", "24d", 0, 0.25, 0.25], ["Zr", "4a", 0, 0, 0], ["O", "8c", 0.25, 0.25, 0.25], ["O", "24e", 0.2005, 0, 0]], "relaxed_in": "r²SCAN", "starting_structure": "a calculated one from the Materials Project"}, "ground_state": {"method": "r²SCAN", "program": "dft", "energy_above_hull_meV_per_atom": 57, "magnetic_order": "none"}, "notes_on_the_results": {"notes": ["A separate calculation of its harmonic spectrum, by frozen waves, found no imaginary mode at its own wavevectors."]}, "run_times": {"this_property": ["r²SCAN relaxation in a fixed cell, 3 runs (15 atoms, 5×5×5 k-mesh): from 7 s (1 step) to 8 s (2 steps) on 16 vCPUs (AMD EPYC), summing to 22 s.", "r²SCAN DFPT Γ-point phonons with their ground state, 3 runs (15 atoms, 3×3×3 k-mesh): 14 to 17 s each on 16 vCPUs (AMD EPYC), summing to 47 s.", "Together these used 18 vCPU-minutes."]}}